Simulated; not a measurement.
{"formula": "Ni3GaGe3", "space_group": "R-3", "property": "optical response and colour of a metal", "method": {"name": "r²SCAN", "program": "dft", "known_error": "In our tests on 21 metals, its reflectance near 633 nm missed the measured one by 4 percentage points in the median, but by 19 to 28 in copper, TiN and AuAl₂, and in an earlier test by 38 in VN."}, "notes": ["The spectrum is that of independent particles, without local fields or spin–orbit coupling. The free electrons' damping isn't calculated, but taken as 0.1 eV. The transitions between bands are smeared by 0.1 eV, and their lifetimes, which would smooth peaks and dips, are left out.", "A reflectance is a flat surface's at normal incidence, and the colour is that of its mirror reflection in daylight. They and ε are means over polarisations. The film is free-standing and has that mean ε, and the sunlight is AM1.5G. The sphere is far smaller than the wavelength, and a value for a range is a mean over photon energy.", "The lowest plasmon is taken as the first energy at which ε₁ rises through zero with an ε₂ under 2, or under 5 if that zero is sharp. The strongest peak of energy loss can lie far higher. Over 8 eV ε₁ often grazes zero, so the plasmon can be many eV wide, and another zero could have counted. Its energy hasn't been tested against measurement."], "values": {"unscreened_plasma_energy_of_free_electrons_eV": 4.32, "least_unscreened_plasma_energy_over_polarisations_eV": 3.99, "polarisation_of_plasmon_and_onset": "along c", "lowest_plasmon_eV": 17.87, "interband_onset_eV": null, "reflectance_percent": {"450 nm": 52, "550 nm": 53, "633 nm": 54, "650 nm": 54}, "permittivity_at_633_nm": {"ε1": 1.3, "ε2": 22}, "interband_ε2": {"0.5 eV": 30, "0.75 eV": 24, "1 eV": 24, "1.25 eV": 23, "1.5 eV": 24, "2 eV": 21, "3 eV": 12, "5 eV": 16}, "colour_CIELAB": {"L*": 78, "a*": -1, "b*": 1, "C*": 1}, "sunlight_absorbed_by_an_opaque_piece_percent": 44, "daylight_through_a_10_nm_film_percent": 22, "width_of_hyperbolic_range_eV": 0.0, "absorption_of_a_small_sphere_in_water_um2_per_um3": {"400 to 700 nm": 15, "700 to 1350 nm": 5.2}, "mean_interband_ε2_from_800_to_2500_nm": 24}, "structure": {"cell": {"a": 7.067, "c": 14.011}, "sites": [["Ni", "18f", 0.0028, 0.3417, 0.4489], ["Ga", "6c", 0, 0, 0.1676], ["Ge", "18f", 0.0099, 0.3065, 0.6149]], "relaxed_in": "r²SCAN", "starting_structure": "a calculated one from the Alexandria database"}, "ground_state": {"method": "r²SCAN", "program": "dft", "energy_above_hull_meV_per_atom": 110, "magnetic_order": "none"}, "notes_on_the_results": {"notes": ["The free electrons' plasma energy is 4.32 eV (4.0 across c and 4.9 along c). The plasmon is given for light polarised along c, where the crystal conducts best. That polarisation's ε₁ first rises through zero at 1.51 eV, but with an ε₂ of 20 that is too damped to count as a plasmon. The lowest zero that is sharp, or has little loss, is the plasmon at 17.87 eV.", "Up to 8 eV, the mean ε₂ of the transitions between bands has a local peak of 18 at 4.8 eV. For light polarised along c, the ε₂ of the transitions between bands is already over 1 at 0.3 eV, the lowest energy that is looked at, so no onset is given. A clear window, in which it stays under 1 just above the plasmon, is looked for only where the plasmon lies under 5 eV.", "At 633 nm, by axis, ε is −0.68 + 23i across c and 5.2 + 19i along c. Depending on the polarisation, it reflects 56% across c and 49% along c, a contrast of 7 points.", "Between 0.5 and 5 eV, a small sphere of it in water absorbs with its most prominent peak at 3.31 eV, where its cross-section for each volume is 30 μm² per μm³ and ε is 1.0 + 9.8i for the polarisation that absorbs most. The sphere's plasmon needs ε₁ near −3.5 and a small ε₂.", "From 0.85 eV to 1.50 eV, ε₁ is negative for one polarisation and positive for another, and that is the widest of several such stretches. But to count as hyperbolic it has to be larger in size than ε₂ in both, and no such range is 0.05 eV wide. Within that stretch it comes nearest at 1.08 eV, where ε is 8.0 + 25i across c and −8.6 + 27i along c."]}, "run_times": {"this_property": ["r²SCAN single point with independent-particle optics (14 atoms, 7×7×7 k-mesh, 204 bands, k·p interpolation between the k-points): 69 s on 16 vCPUs (Intel Xeon)."]}}